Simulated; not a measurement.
{"formula": "Li2Fe3(P2O7)2", "space_group": "P2_1/c", "property": "magnetic ground state among collinear orders", "method": {"name": "r²SCAN+U (U = 2.5 eV on Fe)", "program": "dft", "known_error": "On oxides and halides with a U in our tests, it told rightly whether a magnet has a net moment or is an antiferromagnet in 158 of 184, missed measured ordered moments by 0.3 μB on average, and gave an order to 10 of 11 that really have none. Its competing phases and elements may have used any of our builds. Put on one zero, their energies agreed within 0.13 meV per atom in nine of ten, but about one magnetic run in fifty ended in another state."}, "notes": ["The moments are spins alone, and a site's is that within a sphere whose radius is about 0.4 of its atom's shortest bond.", "A label such as Fe1 counts that element's sites, in the structure's order.", "In our tests on oxides, the gap in r²SCAN with a U missed measured ones by 0.5 eV on average, and was about as often too wide as too narrow."], "caution": "Some of these results are doubtful; see the notes after them.", "structure": {"cell": {"a": 7.319, "b": 7.884, "c": 9.459, "beta": 109.38}, "sites": [["Li", "4e", 0.2984, 0.089, 0.8721], ["Fe", "2a", 0, 0, 0], ["Fe", "4e", 0.1959, 0.1206, 0.5227], ["P", "4e", 0.115, 0.7081, 0.8035], ["P", "4e", 0.4048, 0.0424, 0.2763], ["O", "4e", 0.0177, 0.211, 0.8607], ["O", "4e", 0.0386, 0.5823, 0.8925], ["O", "4e", 0.1499, 0.6204, 0.3783], ["O", "4e", 0.2896, 0.104, 0.1179], ["O", "4e", 0.3175, 0.6404, 0.7997], ["O", "4e", 0.3842, 0.1621, 0.3952], ["O", "4e", 0.3875, 0.494, 0.2067]], "relaxed_in": "r²SCAN+U (U = 2.5 eV on Fe)", "starting_structure": "a calculated one from the Materials Project"}, "values": {"magnetic_order": "antiferromagnetic", "kind_of_order_is_decided_in_this_method": true, "net_moment_μB_per_formula_unit": 0.0, "site_moments_μB": {"Fe1": [3.47, -3.47], "Fe2": [3.46, -3.46], "O1": [0.04, -0.04], "O2": [0.04, -0.04], "O4": [0.03, -0.03]}, "list_of_orders": [{"order": "the ground state's order (spins opposed in none of the Fe1–Fe2 pairs at 3.29 Å, all at 4.76 Å and none of the Fe2–Fe2 pairs at 4.99 Å)", "energy_meV_per_magnetic_atom": -2.2}, {"order": "spins opposed in none of the Fe1–Fe2 pairs at 3.29 Å, all at 4.76 Å and all of the Fe2–Fe2 pairs at 4.99 Å", "energy_meV_per_magnetic_atom": -1.8}, {"order": "spins opposed in none of the Fe1–Fe2 pairs at 3.29 Å, none at 4.76 Å and all of the Fe2–Fe2 pairs at 4.99 Å", "energy_meV_per_magnetic_atom": -1.1}, {"order": "spins opposed in all of the Fe1–Fe2 pairs at 3.29 Å, all at 4.76 Å and none of the Fe2–Fe2 pairs at 4.99 Å", "energy_meV_per_magnetic_atom": -0.8}, {"order": "parallel spins", "energy_meV_per_magnetic_atom": 0}]}, "ground_state": {"method": "r²SCAN+U", "program": "dft", "energy_above_hull_meV_per_atom": 0}, "notes_on_the_results": {"notes": ["By their coarse meshes of k-points, the list's energies can be several meV off.", "Learned potentials relaxed some other structures of this formula and put them higher, and DFT didn't calculate them, so one may still be lower.", "Spins are parallel out to 3.35 Å, and opposed in all of the Fe1–Fe2 pairs at 4.76 Å and in none of the Fe2–Fe2 pairs at 4.99 Å. The spins form alternating (001) layers, 4.5 Å apart.", "This is the lowest state found from 19 collinear starts. The list's distances and energies, per Fe, are from rougher runs with fewer k-points, on the structure relaxed from parallel spins. With the full k-points, and relaxed only where that promised a gain, this state lies 2.2 meV per Fe below parallel spins. Relaxing this order promised next to no gain, so its structure is the one to which the parallel start relaxed. The list leaves out further states, from −1.1 up.", "The electrons with a U may settle in several states, and this is the lowest that a search found in this cell."]}}